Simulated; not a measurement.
{"formula": "Pd", "space_group": "Fm-3m", "property": "relaxed structure and ground state", "method": {"name": "BLYP", "program": "dft", "in_general": "The crystal is relaxed with density functional theory in a plane-wave PAW code, using BLYP, a GGA functional, with spin. DFT starts from a learned potential's guess (PET-MAD or PET-OMat) where that lies near the starting structure, and from the starting structure too where the guess goes far. A few collinear magnetic orders are tried wherever a moment survives, and the relaxation keeps the starting symmetry unless such an order lowers it. All this is at 0 K, for perfectly ordered crystals, without zero-point energy, spin–orbit coupling, a Hubbard U or long-range dispersion forces."}, "caution": "Some of these results are doubtful; see the notes after them.", "structure": {"cell": {"a": 4.03}, "sites": [["Pd", "4a", 0, 0, 0]], "relaxed_in": "BLYP", "starting_structure": "a measured one from the Crystallography Open Database", "before_relaxation": {"space_group": "Fm-3m", "cell": {"a": 3.893}, "sites": [["Pd", "4a", 0, 0, 0]]}}, "values": {"volume_Å3_per_atom": 16.36, "density_g_per_cm3": 10.8, "formation_energy_eV_per_atom": 0.0, "band_gap_eV": 0.0, "magnetic_order": "ferromagnetic", "net_spin_moment_μB_per_formula_unit": 0.33, "largest_atomic_spin_moment_μB": 0.34}, "measured": ["Measured at an unlisted temperature: a = 3.890 Å (Wyckoff, Crystal Structures, volume 1, 1963; COD 9008478). The relaxed volume is 11.2% larger.", "The calculation began from the structure of COD 9009820 (Ellner, Journal of the Less Common Metals, 1981, doi:10.1016/0022-5088(81)90140-5)."], "notes_on_the_results": {"notes": ["Relaxed Pd: space group Fm-3m, 1 atom in the primitive cell, 16.36 Å³ per atom, 10.80 g/cm³", "Neighbours: Pd has 12 Pd at 2.85 Å [cuboctahedron].", "Formation energy: 0.000 eV per atom, from fcc Pd (space group Fm-3m, ferromagnetic in BLYP, unlike the real metal).", "Magnetism: undecided, since the lowest states are too close to rank with confidence. One has no moments, and the results here are for another, which is ferromagnetic, with a net moment of 0.33 μB per formula unit (μ₀M = 0.238 T). The moments within atomic spheres, whose radii are about 0.4 of each atom's shortest bond and so grow with it, are Pd 0.34 μB. DFT often gives a metal weak moments that the real one lacks, so these may not be real.", "This is the lowest state found from four collinear starts. On the structure relaxed from parallel spins, rougher runs with fewer k-points give the states these energies in meV per Pd: parallel, 0; no moments, +1.1. With each relaxed and with the full k-points, the best other state lies 3.5 meV per Pd higher.", "Band gap (BLYP): none, so it is a metal. The density of states at the Fermi level, averaged over about 0.1 eV, is 2.22 per eV per atom. Its spin polarisation is 44%, in favour of the minority spin."]}, "run_times": {"this_calculation": ["BLYP single point, 11 runs: from 1 s (1 atom, 8×8×8 k-mesh, spin-polarised) to 9 s (2 atoms, 1,728 k-points, spin-polarised, light settings) on 4 vCPUs, summing to 37 s.", "BLYP relaxation, 5 runs (1 atom): from 3 s (23×23×23 k-mesh, 4 steps) to 18 s (23×23×23 k-mesh, spin-polarised, 4 steps) on 4 vCPUs, summing to 38 s.", "BLYP single point with band energies (1 atom, 23×23×23 k-mesh, bands at 376 k-points, spin-polarised): 4 s on 4 vCPUs (AMD EPYC).", "Together these used 5.3 vCPU-minutes."]}}